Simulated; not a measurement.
{"material": "amorphous Si₇₀C₂₂N₈ at 2.622 g/cm³", "family": "covalent amorphous films", "design": {"base": "Si", "second": "N", "second_percent": 8, "third": "C", "third_percent": 22, "fourth": null, "fourth_percent": 0, "packing": 105}, "nominal_atomic_percent": {"C": 22.0, "N": 8.0, "Si": 70.0}, "method": "One cell of this glass, which learned potentials quenched from the melt and DFT then relaxed. One cell's values scatter about the glass's. Springs hindered gas molecules from forming while it was hot, and where there is Si they also hinder any O from bonding to C or H. The density is an input. So fast a quench leaves far more dangling bonds than a real film has, and the composition may really crystallise or unmix. VASP then calculated the cells in r²SCAN+rVV10 at one k-point, without spin. A cell counts as relaxed if no force is over 0.15 eV/Å. A learned potential proposes how the ions follow a strain or a field, and directions in which it slides are pinned. That can leave one cell's modulus a fifth too high. The moduli are Voigt's averages, an upper bound. Neighbours are counted within 0.4 Å of the sum of their covalent radii but not across four-membered rings, and their means are over the atoms other than hydrogen. The mean bond length averages each kind of bond's median, and leaves out bonds to hydrogen. The formation energy is from the elements' crystals and molecules, whose runs had their own cutoff and k-meshes, with no correction. The electrons' responses are plain r²SCAN's. The spectrum is of independent electrons on a finer mesh, with the empty bands raised by HSE06's shift. The index is at 633 nm, from ε∞ in a finite field, with that spectrum's dispersion. A defect's absorption can pull a cell's index below √ε∞.", "check_against_measurements": {"summary": "Against measurements on deposited films, at their measured densities, this method's mean error, and its root-mean-square error in a change, were: Young's modulus 15% high and 31% (9 cases, and 4 with no value); index 31% high and 76% (10 cases, and 7 with no value); dielectric constant κ 4% low and 23% (13 cases, and 1 with no value). Over amorphous materials of all sorts, they were 1% high and 2% for 50 bond lengths, and 1% high and 13% for 53 coordination numbers. The index did no better than predicting no change. No formation energy or thermal conductivity was compared.", "properties": {"Young's modulus": {"bar": "missed, with an error in a change of 31%, against a bar of 22% and 143% for predicting no change", "least_change_taken_as_resolved": "37%"}, "dielectric constant κ": {"bar": "missed, with an error in a change of 23%, against a bar of 15% and 40% for predicting no change", "least_change_taken_as_resolved": "27%"}, "mean bond length": {"bar": "missed, with an error in a change of 2.7% among films, against a bar of 2% and 22% for predicting no change", "least_change_taken_as_resolved": "4%"}, "mean coordination number": {"bar": "missed, with an error in a change of 13% (15% among films), against a bar of 10% and 69% for predicting no change", "least_change_taken_as_resolved": "17%"}}, "failed": {"refractive index": "an error in a change of 76%, against a bar of 3.5% and 18% for predicting no change"}}, "atoms_in_the_cell": {"C": 22, "N": 8, "Si": 70}, "density_g_per_cm3": 2.622, "youngs_modulus_gpa": 182.439, "mean_coordination": 3.88, "mean_bond_length_angstrom": 2.087, "formation_energy_ev_per_atom": 0.07, "pressure_gpa": -2.053, "bulk_modulus_gpa": 105.985, "shear_modulus_gpa": 75.195, "failures": [], "structure_from_the_learned_potential": {"cubic_cell_side_angstrom": 11.405, "positions_angstrom": {"C": [[9.594, 4.334, 1.963], [8.233, 2.431, 4.169], [9.014, 0.787, 8.16], [5.111, 1.506, 7.572], [9.04, 3.896, 10.382], [10.636, 1.876, 5.823], [11.313, 5.938, 11.113], [0.459, 3.136, 11.374], [9.608, 5.043, 5.008], [2.53, 2.218, 9.288], [9.94, 0.986, 10.722], [7.859, 1.337, 8.89], [10.779, 1.531, 2.188], [8.133, 3.619, 7.254], [2.385, 1.043, 3.21], [10.066, 5.803, 8.155], [0.062, 1.164, 4.739], [1.757, 5.132, 9.289], [3.433, 2.471, 0.779], [1.401, 0.367, 0.119], [11.119, 2.93, 8.466], [3.346, 10.785, 9.334]], "N": [[2.054, 2.135, 6.387], [0.62, 4.671, 6.281], [3.948, 10.946, 1.032], [10.46, 10.231, 6.669], [1.576, 9.043, 7.518], [8.439, 8.39, 7.315], [0.552, 0.14, 8.642], [11.03, 7.495, 6.16]], "Si": [[7.199, 1.864, 1.076], [5.741, 0.145, 6.265], [1.864, 0.821, 5.202], [10.442, 4.336, 0.21], [7.24, 11.021, 9.339], [8.455, 2.106, 10.548], [6.727, 2.57, 8.096], [4.926, 0.476, 9.286], [9.553, 4.031, 8.575], [1.92, 0.513, 9.667], [7.397, 7.095, 3.276], [9.012, 8.566, 3.918], [1.094, 3.378, 9.621], [0.162, 9.975, 8.03], [9.112, 10.699, 10.843], [3.425, 9.923, 11.073], [3.243, 5.129, 4.106], [3.215, 9.606, 7.851], [5.198, 5.789, 8.179], [3.583, 7.196, 2.933], [8.494, 10.681, 3.321], [9.138, 2.517, 2.452], [1.331, 7.888, 6.164], [10.585, 1.178, 8.975], [6.994, 9.463, 7.6], [1.963, 3.718, 0.949], [4.028, 2.398, 10.416], [10.541, 5.286, 3.304], [7.77, 5.065, 1.95], [0.156, 6.226, 9.262], [3.549, 10.564, 5.603], [0.476, 2.936, 6.742], [7.573, 4.946, 10.973], [3.326, 2.488, 7.582], [7.465, 10.866, 1.246], [7.72, 0.72, 4.934], [2.117, 5.609, 6.119], [11.309, 1.433, 0.429], [2.767, 0.81, 1.354], [5.215, 10.734, 2.226], [6.716, 8.618, 0.539], [5.091, 8.145, 8.347], [0.724, 9.534, 2.668], [9.183, 3.215, 5.556], [8.139, 7.176, 10.702], [3.133, 4.862, 7.969], [5.364, 5.095, 0.771], [4.171, 0.938, 3.811], [10.87, 9.133, 10.262], [4.858, 8.239, 10.68], [9.73, 8.708, 6.16], [8.503, 6.924, 8.31], [5.65, 4.131, 9.808], [10.739, 0.021, 3.32], [10.667, 5.779, 6.366], [6.964, 3.774, 3.839], [7.756, 5.619, 4.969], [7.221, 5.323, 7.15], [3.677, 6.732, 0.59], [1.838, 5.66, 11.115], [2.378, 8.878, 4.219], [4.752, 3.234, 3.971], [1.176, 9.898, 0.336], [5.019, 2.98, 1.662], [10.661, 7.649, 2.587], [0.815, 2.115, 3.279], [5.584, 8.341, 2.662], [1.3, 4.343, 3.112], [9.537, 0.393, 6.494], [10.272, 7.374, 0.261]]}}, "structure_relaxed_by_dft": {"cubic_cell_side_angstrom": 11.405, "positions_angstrom": {"C": [[9.599, 4.301, 1.976], [8.233, 2.423, 4.181], [9.036, 0.818, 8.136], [5.124, 1.539, 7.597], [9.056, 3.873, 10.366], [10.643, 1.869, 5.817], [11.28, 5.913, 11.165], [0.465, 3.113, 11.372], [9.603, 5.06, 5.013], [2.53, 2.249, 9.282], [9.947, 0.974, 10.706], [7.86, 1.282, 8.894], [10.785, 1.513, 2.181], [8.156, 3.626, 7.265], [2.356, 1.037, 3.187], [10.073, 5.825, 8.167], [0.06, 1.128, 4.738], [1.735, 5.173, 9.306], [3.421, 2.465, 0.784], [1.387, 0.336, 0.095], [11.141, 2.951, 8.445], [3.364, 10.798, 9.32]], "N": [[2.054, 2.143, 6.366], [0.618, 4.688, 6.261], [3.951, 10.951, 1.014], [10.447, 10.241, 6.652], [1.573, 9.103, 7.459], [8.423, 8.397, 7.327], [0.568, 0.175, 8.615], [11.02, 7.514, 6.172]], "Si": [[7.206, 1.856, 1.085], [5.801, 0.149, 6.323], [1.865, 0.81, 5.185], [10.447, 4.304, 0.215], [7.234, 10.998, 9.419], [8.465, 2.086, 10.552], [6.77, 2.539, 8.099], [4.94, 0.505, 9.311], [9.582, 4.048, 8.578], [1.929, 0.534, 9.652], [7.413, 7.066, 3.272], [8.985, 8.571, 3.944], [1.091, 3.419, 9.615], [0.164, 10.012, 8.014], [9.189, 10.646, 10.813], [3.434, 9.919, 11.054], [3.24, 5.116, 4.102], [3.217, 9.647, 7.814], [5.199, 5.767, 8.23], [3.567, 7.203, 2.924], [8.479, 10.66, 3.294], [9.156, 2.498, 2.463], [1.318, 7.919, 6.14], [10.6, 1.211, 8.963], [6.983, 9.453, 7.666], [1.955, 3.725, 0.952], [4.019, 2.427, 10.423], [10.532, 5.286, 3.306], [7.778, 5.034, 1.938], [0.135, 6.361, 9.314], [3.588, 10.598, 5.577], [0.483, 2.95, 6.722], [7.619, 4.899, 11.0], [3.315, 2.516, 7.57], [7.486, 10.81, 1.208], [7.743, 0.706, 4.912], [2.119, 5.625, 6.113], [11.31, 1.417, 0.417], [2.744, 0.799, 1.325], [5.225, 10.752, 2.203], [6.674, 8.577, 0.515], [5.066, 8.13, 8.332], [0.722, 9.508, 2.628], [9.19, 3.235, 5.559], [8.148, 7.149, 10.728], [3.108, 4.908, 7.99], [5.343, 5.186, 0.882], [4.152, 0.96, 3.767], [11.012, 8.912, 10.13], [4.821, 8.198, 10.663], [9.715, 8.721, 6.165], [8.501, 6.921, 8.334], [5.619, 4.194, 9.948], [10.736, 11.399, 3.309], [10.66, 5.791, 6.382], [6.961, 3.773, 3.856], [7.74, 5.627, 4.994], [7.21, 5.321, 7.175], [3.584, 6.74, 0.597], [1.785, 5.683, 11.136], [2.394, 8.896, 4.199], [4.742, 3.23, 3.972], [1.191, 9.844, 0.278], [5.025, 2.983, 1.642], [10.634, 7.647, 2.623], [0.795, 2.119, 3.28], [5.596, 8.324, 2.645], [1.28, 4.334, 3.138], [9.543, 0.407, 6.475], [10.255, 7.359, 0.308]]}}, "run_times": ["melt and quenches on learned NEPs in LAMMPS, and an anneal on PET-MAD-S 1.6, 6 runs (100 atoms): 4,437 to 4,731 s each on 4 vCPUs (AMD EPYC).", "r²SCAN+rVV10 relaxation in VASP, 6 runs (100 atoms): 307 to 696 s each on 16 vCPUs (AMD EPYC, Intel Xeon).", "r²SCAN response to a field in VASP, 2 runs (100 atoms): 1,334 to 2,038 s each on 16 vCPUs (AMD EPYC).", "r²SCAN+rVV10 force constants in VASP, 2 runs (100 atoms): 580 to 822 s each on 16 vCPUs (AMD EPYC).", "r²SCAN+rVV10 elastic constants in VASP, 6 runs (100 atoms): 672 to 965 s each on 16 vCPUs (AMD EPYC, Intel Xeon).", "HSE06 levels in VASP, 4 runs (100 atoms): 89 to 121 s each on 16 vCPUs (AMD EPYC, Intel Xeon).", "r²SCAN optical spectrum in VASP, 4 runs (100 atoms): 275 to 585 s each on 16 vCPUs (AMD EPYC, Intel Xeon).", "r²SCAN response to a field in VASP, with no result, 2 runs: 61 to 94 s each on 16 vCPUs (AMD EPYC)."]}